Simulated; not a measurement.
{"material": "amorphous SiO₂/largely crystalline HfO₂ with an oxide layer of 75% Sc and 25% Bi", "family": "dipole layers between amorphous silica and largely crystalline hafnia", "design": {"dopant": "Bi", "codopant": "Sc", "share": 75}, "added_cations_1e14_per_cm2": {"Bi": 1.81, "Sc": 5.44}, "method": "Learned potentials made this structure. NEP89 quenched the two films, and PET-MAD relaxed them, and then, with every mass set to 25 u, melted the middle of the stack at 5000 K, held it at 3200 K for 4.5 ps, cooled it to 1400 K in 9 ps and then to 100 K, and relaxed it. r²SCAN at 500 eV (PAW, Γ point, dipole correction) then relaxed it for up to 12 steps, towards 0.12 eV/Å. Atoms tagged 0 stayed where the potentials put them, and those tagged 2 moved as one body. The undoped stacks' and crystalline oxides' values were calculated beforehand in the DFT code, with the same PAW files. A threshold shift is the vacuum step of a blank, which is the same stack with a layer of HfO₂, less this stack's.", "check_against_measurements": "This method missed its check: for six elements, differences between mean shifts were 0.32 V off, where 0.25 was allowed and predicting no change gives 0.44. That supports a large change's direction, and not its size. The other quantities are unchecked. No measured shift was compared for Bi. Measured with Sc alone, in other stacks: −0.05 V for a whole film of its oxide, with fixed charge taken out (Adachi et al., ECS Transactions 11(4), 157, 2007).", "limits": "There is no silicon channel, gate metal or fixed charge, and the layer was put at the interface by hand. The potentials have no explicit long-range electrostatics. PET-MAD's energies favour large dipoles more than r²SCAN's do, so it probably exaggerates differences between layers. The slab's free faces can set its gap. The melt's height is fixed by an assumed volume for each oxide, which the added thickness mostly repeats.", "note": "This is one small glass. Its step scatters from glass to glass by 0.6 to 1.2 V, depending on the layer, so only the mean of many is a prediction. A state's shares are as the DFT code divides it among the atoms, and another division would give other shares.", "zero_of_the_shifts": "The blank only adds HfO₂ to HfO₂, which should shift nothing, yet its vacuum step lies 0.26 ± 0.05 V from that of the stack with no layer, for an unknown cause. So the zero of these shifts is unsure by about that much, and those from the blank were mostly more negative than the measured ones.", "threshold_shift_of_all_cells_V": {"mean": -0.292, "standard_error": 0.066, "cells": 126, "mean_from_the_stack_with_no_layer": -0.022}, "r2SCAN": {"vacuum_step_hafnia_less_silica_eV": 0.748, "slab_gap_eV": 2.958, "highest_filled_state_shares": {"O": 0.95, "Si": 0.0, "Hf": 0.05, "Sc": 0.0, "Bi": 0.0}, "lowest_empty_state_shares": {"O": 0.44, "Si": 0.02, "Hf": 0.04, "Sc": 0.07, "Bi": 0.44}, "threshold_shift_V": -2.087, "largest_force_left_eV_per_angstrom": 0.083, "dopants": {"Bi": {"effective_coordination_number": 3.03, "oxygen_bond_angstrom": 2.172, "share_of_its_oxygens_on_Si": 0.0, "share_of_its_oxygens_on_Hf": 1.0}, "Sc": {"effective_coordination_number": 4.65, "oxygen_bond_angstrom": 2.068, "share_of_its_oxygens_on_Si": 0.56, "share_of_its_oxygens_on_Hf": 0.63}}, "Si_O_Si_bridges": 39, "oxygens_on_one_Si": 17, "O_O_bonds": 0}, "structure_from_the_learned_potentials": {"cell_angstrom": [10.5, 10.5, 29.0], "elements": "O Si O O O O Si O O O Si O O O Si O O Si O Si O Si O O O Si O Si Si O Si Si O O O O Si O O O O O Si O O O O O Si Si Si Si O O O O O O O O Si O O Si Si Si O O Si O Si O Hf O O O Hf Hf Hf O O O Hf Hf O O O Hf Hf O O Hf O O O O Hf O O Hf Hf Hf O O O O O O Hf O Hf O O O O O Hf O Hf Hf O Hf O Hf O O O O O O Hf O Hf O O O O O Hf Hf O O O O O Sc Sc O Sc Bi O O O Sc Sc O Sc O O O Bi O O O", "tags": "10101111011001011011101010001011110111000010000100101010010000010110110022222221112212211212111112211222112221112121212121212121221122121211121111111111111111111111", "positions_angstrom": [[10.295, 0.767, 17.786], [9.276, 6.598, 8.796], [1.176, 10.237, 10.125], [2.996, 5.014, 5.079], [9.254, 0.602, 10.318], [6.902, 7.357, 11.643], [5.906, 1.309, 15.588], [6.93, 9.817, 10.415], [1.563, 6.036, 6.81], [8.746, 6.149, 10.24], [0.178, 0.699, 11.042], [9.256, 2.443, 7.363], [2.486, 1.594, 8.803], [5.309, 9.188, 12.474], [8.118, 1.306, 7.252], [7.104, 1.849, 11.239], [4.98, 3.262, 13.033], [5.619, 5.34, 8.35], [3.472, 0.302, 11.35], [2.723, 0.086, 9.951], [9.703, 9.574, 20.259], [3.418, 9.474, 7.333], [0.254, 0.441, 12.594], [8.483, 7.932, 8.277], [2.956, 8.328, 11.804], [4.455, 5.193, 5.782], [5.246, 6.572, 5.419], [1.819, 4.564, 6.146], [2.508, 6.788, 11.973], [4.248, 5.209, 7.439], [3.726, 9.581, 12.486], [1.677, 2.925, 9.673], [9.15, 6.68, 12.828], [5.518, 10.248, 15.932], [0.328, 7.123, 8.742], [2.387, 6.233, 10.398], [6.783, 8.984, 11.796], [2.953, 3.738, 10.199], [0.644, 3.569, 8.65], [4.739, 2.2, 7.496], [10.146, 8.079, 6.368], [4.772, 8.794, 6.757], [8.098, 6.184, 11.74], [6.522, 4.073, 7.83], [7.016, 1.912, 6.218], [3.622, 9.763, 8.935], [6.17, 6.789, 7.877], [7.432, 4.79, 12.225], [5.922, 2.996, 6.74], [5.887, 7.631, 6.504], [7.634, 0.783, 10.188], [8.675, 8.676, 6.852], [9.595, 8.236, 15.305], [8.685, 10.321, 6.9], [0.873, 2.189, 10.822], [0.257, 4.085, 6.043], [2.465, 3.141, 6.667], [8.904, 5.268, 15.314], [2.119, 8.528, 7.186], [7.323, 1.287, 8.667], [10.026, 3.853, 7.496], [3.101, 0.407, 6.6], [5.366, 3.873, 5.48], [3.631, 5.178, 10.609], [0.922, 7.451, 7.249], [3.847, 3.092, 14.159], [2.403, 2.506, 13.81], [9.201, 5.213, 7.897], [9.997, 4.235, 15.995], [5.076, 5.279, 9.869], [3.167, 1.871, 7.348], [7.318, 8.254, 6.014], [9.78, 2.476, 22.392], [8.425, 9.48, 23.852], [3.174, 5.976, 23.862], [8.425, 5.976, 23.854], [9.793, 5.975, 22.385], [7.123, 4.223, 23.491], [9.793, 9.477, 22.383], [2.037, 2.179, 19.352], [1.125, 4.726, 18.998], [4.422, 9.373, 20.317], [1.878, 7.726, 23.492], [7.13, 7.726, 23.483], [6.161, 5.597, 16.256], [8.366, 0.74, 21.902], [5.975, 2.478, 23.92], [0.34, 0.703, 19.707], [8.962, 7.781, 19.593], [3.117, 4.218, 21.911], [9.258, 6.009, 18.0], [1.87, 0.728, 23.499], [9.754, 0.289, 15.165], [6.054, 0.662, 19.1], [7.332, 3.74, 19.138], [4.361, 8.686, 17.806], [4.195, 5.524, 16.585], [0.722, 2.476, 23.921], [5.646, 4.224, 22.107], [2.939, 4.266, 19.726], [0.92, 6.567, 17.866], [4.54, 5.976, 22.389], [0.397, 4.224, 22.109], [5.985, 5.981, 23.912], [3.235, 9.859, 13.96], [3.001, 6.326, 17.923], [3.129, 7.728, 21.908], [5.644, 0.73, 22.107], [4.528, 2.478, 22.398], [4.147, 7.226, 15.291], [0.218, 9.524, 16.572], [4.075, 5.935, 20.239], [5.986, 9.475, 23.913], [4.435, 2.594, 20.243], [5.655, 7.728, 22.095], [0.764, 5.269, 16.087], [7.123, 0.729, 23.491], [9.495, 5.992, 20.355], [4.54, 9.478, 22.391], [8.074, 9.591, 14.808], [3.166, 2.479, 23.88], [6.182, 9.614, 17.875], [8.367, 4.217, 21.903], [9.256, 4.218, 19.37], [0.733, 5.98, 23.916], [1.667, 8.131, 16.434], [3.174, 9.479, 23.863], [1.838, 0.297, 16.012], [0.396, 0.73, 22.108], [3.115, 0.74, 21.913], [3.348, 7.739, 19.596], [4.207, 3.949, 18.033], [1.872, 4.223, 23.498], [8.417, 2.478, 23.871], [3.823, 5.715, 12.172], [0.407, 7.727, 22.099], [1.456, 7.43, 19.577], [8.38, 7.728, 21.898], [3.657, 0.653, 19.751], [5.817, 2.647, 18.63], [7.289, 7.984, 18.482], [0.732, 9.474, 23.915], [4.023, 1.208, 17.816], [3.66, 4.446, 15.059], [7.854, 9.51, 12.862], [0.916, 1.3, 14.228], [7.897, 6.579, 16.634], [7.088, 1.36, 14.448], [10.37, 6.604, 14.3], [2.35, 2.161, 17.101], [1.425, 6.58, 13.092], [9.895, 2.471, 20.201], [4.506, 2.044, 15.26], [6.871, 2.943, 12.771], [8.857, 1.61, 16.533], [10.122, 8.309, 18.024], [3.445, 9.108, 15.891], [9.467, 3.484, 17.374], [10.2, 2.839, 15.138], [7.018, 7.895, 15.234], [5.767, 6.551, 14.122], [7.928, 10.204, 16.824], [1.997, 10.115, 19.372], [6.662, 2.134, 16.809]]}, "structure_after_r2SCAN": {"cell_angstrom": [10.5, 10.5, 29.0], "elements": "O Si O O O O Si O O O Si O O O Si O O Si O Si O Si O O O Si O Si Si O Si Si O O O O Si O O O O O Si O O O O O Si Si Si Si O O O O O O O O Si O O Si Si Si O O Si O Si O Hf O O O Hf Hf Hf O O O Hf Hf O O O Hf Hf O O Hf O O O O Hf O O Hf Hf Hf O O O O O O Hf O Hf O O O O O Hf O Hf Hf O Hf O Hf O O O O O O Hf O Hf O O O O O Hf Hf O O O O O Sc Sc O Sc Bi O O O Sc Sc O Sc O O O Bi O O O", "tags": "10101111011001011011101010001011110111000010000100101010010000010110110022222221112212211212111112211222112221112121212121212121221122121211121111111111111111111111", "positions_angstrom": [[10.292, 1.145, 17.683], [9.276, 6.598, 8.796], [1.226, 10.255, 10.198], [2.996, 5.014, 5.079], [9.297, 0.615, 10.282], [6.93, 7.472, 11.559], [5.841, 1.623, 15.463], [6.922, 9.895, 10.357], [1.563, 6.036, 6.81], [8.743, 6.144, 10.225], [0.195, 0.731, 11.064], [9.256, 2.443, 7.363], [2.486, 1.594, 8.803], [5.397, 9.308, 12.495], [8.118, 1.306, 7.252], [7.194, 1.944, 11.198], [4.877, 3.423, 12.789], [5.619, 5.34, 8.35], [3.585, 0.436, 11.282], [2.758, 0.12, 9.956], [9.747, 10.058, 20.112], [3.418, 9.474, 7.333], [0.236, 0.57, 12.627], [8.483, 7.932, 8.277], [3.097, 8.472, 11.714], [4.455, 5.193, 5.782], [5.246, 6.572, 5.419], [1.819, 4.564, 6.146], [2.555, 6.959, 11.89], [4.248, 5.209, 7.439], [3.82, 9.734, 12.44], [1.688, 2.957, 9.679], [9.159, 6.859, 12.753], [5.424, 10.602, 15.9], [0.328, 7.123, 8.742], [2.463, 6.373, 10.313], [6.84, 9.086, 11.751], [2.93, 3.826, 10.174], [0.644, 3.569, 8.65], [4.739, 2.2, 7.496], [10.146, 8.079, 6.368], [4.772, 8.794, 6.757], [8.103, 6.291, 11.722], [6.522, 4.073, 7.83], [7.016, 1.912, 6.218], [3.622, 9.763, 8.935], [6.17, 6.789, 7.877], [7.423, 4.925, 12.233], [5.922, 2.996, 6.74], [5.887, 7.631, 6.504], [7.679, 0.832, 10.184], [8.675, 8.676, 6.852], [9.699, 8.685, 15.104], [8.685, 10.321, 6.9], [0.887, 2.22, 10.817], [0.257, 4.085, 6.043], [2.465, 3.141, 6.667], [8.839, 5.692, 15.279], [2.119, 8.528, 7.186], [7.323, 1.287, 8.667], [10.026, 3.853, 7.496], [3.101, 0.407, 6.6], [5.366, 3.873, 5.48], [3.635, 5.255, 10.605], [0.922, 7.451, 7.249], [3.801, 3.394, 13.983], [2.32, 2.871, 13.675], [9.201, 5.213, 7.897], [9.94, 4.64, 15.909], [5.09, 5.289, 9.868], [3.167, 1.871, 7.348], [7.318, 8.254, 6.014], [9.845, 2.984, 22.237], [8.49, 9.988, 23.698], [3.239, 6.484, 23.708], [8.49, 6.484, 23.699], [9.858, 6.483, 22.23], [7.188, 4.732, 23.337], [9.858, 9.985, 22.229], [2.067, 2.639, 19.184], [1.091, 5.139, 18.908], [4.51, 9.864, 20.128], [1.943, 8.234, 23.338], [7.195, 8.235, 23.329], [6.094, 5.988, 16.226], [8.431, 1.248, 21.747], [6.04, 2.986, 23.766], [0.379, 1.185, 19.587], [8.958, 8.283, 19.523], [3.182, 4.726, 21.756], [9.266, 6.375, 17.877], [1.935, 1.236, 23.345], [9.702, 0.725, 15.115], [6.142, 1.143, 18.947], [7.352, 4.188, 18.966], [4.36, 8.995, 17.696], [4.117, 5.893, 16.427], [0.788, 2.984, 23.767], [5.71, 4.732, 21.953], [2.984, 4.782, 19.55], [0.89, 6.958, 17.809], [4.606, 6.484, 22.235], [0.462, 4.732, 21.954], [6.05, 6.489, 23.757], [3.289, 10.088, 13.869], [2.964, 6.601, 17.861], [3.194, 8.236, 21.753], [5.709, 1.238, 21.953], [4.593, 2.986, 22.244], [4.147, 7.585, 15.165], [0.24, 9.902, 16.468], [4.146, 6.422, 20.09], [6.051, 9.983, 23.759], [4.473, 3.102, 20.076], [5.72, 8.236, 21.941], [0.73, 5.662, 15.954], [7.188, 1.237, 23.336], [9.563, 6.503, 20.202], [4.605, 9.986, 22.237], [8.11, 9.962, 14.697], [3.231, 2.987, 23.726], [6.148, 10.018, 17.818], [8.432, 4.725, 21.748], [9.279, 4.684, 19.286], [0.798, 6.488, 23.761], [1.692, 8.506, 16.38], [3.239, 9.987, 23.709], [1.827, 0.702, 15.872], [0.462, 1.239, 21.954], [3.18, 1.248, 21.758], [3.371, 8.212, 19.472], [4.201, 4.323, 17.834], [1.937, 4.731, 23.344], [8.482, 2.986, 23.716], [3.799, 5.826, 12.146], [0.472, 8.235, 21.944], [1.476, 7.902, 19.437], [8.445, 8.236, 21.744], [3.674, 1.144, 19.644], [5.852, 3.086, 18.46], [7.282, 8.401, 18.403], [0.798, 9.982, 23.76], [4.05, 1.597, 17.688], [3.736, 4.775, 14.864], [7.941, 9.66, 12.75], [0.823, 1.701, 14.162], [7.831, 6.948, 16.663], [6.957, 1.562, 14.254], [10.386, 6.958, 14.23], [2.396, 2.571, 16.964], [1.421, 6.854, 12.968], [9.937, 2.939, 20.069], [4.44, 2.345, 15.094], [6.781, 3.086, 12.664], [8.844, 1.999, 16.501], [10.066, 8.7, 17.88], [3.453, 9.461, 15.811], [9.484, 3.87, 17.297], [10.115, 3.258, 15.023], [7.068, 8.265, 15.204], [5.843, 6.906, 14.119], [7.848, 10.594, 16.693], [2.034, 10.574, 19.278], [6.63, 2.547, 16.589]]}, "run_times": ["melt and quench of 2 cells with the learned potential PET-MAD, 64 runs (164 atoms): 3,296 to 5,388 s each on 4 vCPUs (AMD EPYC).", "r²SCAN relaxation, 126 runs (164 atoms): 92 to 1,962 s each on 16 vCPUs (AMD EPYC, Intel Xeon).", "HSE06 single point, 4 runs (164 atoms): 405 to 858 s each on 16 vCPUs (AMD EPYC, Intel Xeon)."]}